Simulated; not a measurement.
{"series": "Ions by the loss of L from FeL2 (L neutral), in the gas", "what_changes": "the ligand L", "about": "These values are gathered from the members' own records, and the series may have further members that aren't given here. A pair of members is compared in the methods that have both. The methods disagree on it if two put it in opposite orders, each by more than any stated margin, and it's otherwise too close to tell if one is within that margin. Signs are counted likewise. A percentage is null where the mean size is within the margin. Agreement between methods doesn't show that they're right.", "quantities": [{"quantity": "the threshold at 0 K of dissociative ionisation, in eV", "methods_and_checks": ["A threshold is the least energy that an electron has to bring for the parts at rest, with no barrier or resonance calculated, and a negative one means that the step gives out energy. Single points in PySCF, in a triple-zeta basis with diffuse functions (quadruple zeta for CCSD(T)), on ωB97X-D3(BJ) structures, with a shared spin–orbit shift and, unless the value is vertical, zero-point energy. A member may never have been made. Each ion has the lowest form that any start reached. Other isomers weren't searched for, and may lie lower. The check that follows covers only the members that are marked as within it. On 16 measured thresholds of dissociative ionisation (of halomethanes, three hydrides and three carbonyls), ωB97M-V is off by a mean of 0.25 eV (2.1%), which passes the limit of 3% that was set beforehand, as do its trends."], "members": [{"member": "e⁻ + Fe(CO)2 → Fe(CO)⁺ + CO + 2 e⁻ (L = CO, carbonyl)", "note": "ωB97M-V is 0.59 eV from CCSD(T) for this value, so the main value is unsure. CCSD(T) is unsure, since its triples move it by 0.94 eV for this value. Its own record has more doubts.", "ωB97M-V": 7.75, "PBE0-D3(BJ)": 8.15, "r²SCAN-D4": 8.6, "B2GP-PLYP-D3(BJ)": 8.51, "CCSD(T)": 8.35}, {"member": "e⁻ + Fe(NO)2 → Fe(NO)⁺ + NO + 2 e⁻ (L = NO, nitrosyl)", "note": "In ωB97M-V, Fe(NO)2 is a mixture of spins (⟨S²⟩ is 3.01, against 0.00 for a pure singlet), and no energy is corrected for that. In ωB97M-V, Fe(NO)⁺ is a mixture of spins (⟨S²⟩ is 2.98, against 2.00 for a pure triplet), and no energy is corrected for that.", "ωB97M-V": 9.45, "PBE0-D3(BJ)": 9.69, "r²SCAN-D4": 9.99, "B2GP-PLYP-D3(BJ)": 9.42, "CCSD(T)": 9.28}, {"member": "e⁻ + Fe(PF3)2 → Fe(PF3)⁺ + PF3 + 2 e⁻ (L = PF3, trifluorophosphine)", "note": "In the reference determinant of B2GP-PLYP-D3(BJ), Fe(PF3)2 is a mixture of spins (⟨S²⟩ is 2.62, against 2.00 for a pure triplet), which makes B2GP-PLYP-D3(BJ) less sure.", "ωB97M-V": 7.35, "PBE0-D3(BJ)": 7.62, "r²SCAN-D4": 8.33, "B2GP-PLYP-D3(BJ)": 7.52}], "agreement": {"margin": 0.05, "all methods": {"on_each_member's_sign": {"agree": 3, "disagree": 0}, "on_each_pair's_order": {"agree": 3, "disagree": 0}}, "PBE0-D3(BJ) against ωB97M-V": {"on_each_member's_sign": {"agree": 3, "disagree": 0}, "on_each_pair's_order": {"agree": 3, "disagree": 0}, "mean_difference": 0.303, "mean_absolute_difference_as_percent_of_the_mean_size": 3.7, "mean_absolute_difference_in_changes_between_members_as_percent_of_their_mean_size": 7.6}, "r²SCAN-D4 against ωB97M-V": {"on_each_member's_sign": {"agree": 3, "disagree": 0}, "on_each_pair's_order": {"agree": 3, "disagree": 0}, "mean_difference": 0.79, "mean_absolute_difference_as_percent_of_the_mean_size": 9.7, "mean_absolute_difference_in_changes_between_members_as_percent_of_their_mean_size": 21.0}, "B2GP-PLYP-D3(BJ) against ωB97M-V": {"on_each_member's_sign": {"agree": 3, "disagree": 0}, "on_each_pair's_order": {"agree": 3, "disagree": 0}, "mean_difference": 0.3, "mean_absolute_difference_as_percent_of_the_mean_size": 3.9, "mean_absolute_difference_in_changes_between_members_as_percent_of_their_mean_size": 37.6}, "CCSD(T) against ωB97M-V": {"on_each_member's_sign": {"agree": 2, "disagree": 0}, "on_each_pair's_order": {"agree": 1, "disagree": 0}, "mean_difference": 0.215, "mean_absolute_difference_as_percent_of_the_mean_size": 4.5, "mean_absolute_difference_in_changes_between_members_as_percent_of_their_mean_size": 45.3}}}, {"quantity": "the threshold at 0 K of dissociative attachment, with the electron on what remains, in eV", "methods_and_checks": ["A threshold is the least energy that an electron has to bring for the parts at rest, with no barrier or resonance calculated, and a negative one means that the step gives out energy. Single points in PySCF, in a triple-zeta basis with diffuse functions (quadruple zeta for CCSD(T)), on ωB97X-D3(BJ) structures, with a shared spin–orbit shift and, unless the value is vertical, zero-point energy. A member may never have been made. Each ion has the lowest form that any start reached. Other isomers weren't searched for, and may lie lower. Thresholds of attachment aren't checked against measurements."], "members": [{"member": "e⁻ + Fe(CO)2 → Fe(CO)⁻ + CO (L = CO, carbonyl)", "note": "In the reference determinant of CCSD(T), Fe(CO)2 is a mixture of spins (⟨S²⟩ is 2.26, against 2.00 for a pure triplet), which makes CCSD(T) and B2GP-PLYP-D3(BJ) less sure. In ωB97M-V, Fe(CO)⁻ is a mixture of spins (⟨S²⟩ is 4.17, against 3.75 for a pure quartet), and no energy is corrected for that.", "ωB97M-V": 0.48, "PBE0-D3(BJ)": 0.6, "r²SCAN-D4": 0.64, "B2GP-PLYP-D3(BJ)": 1.18, "CCSD(T)": 0.45}, {"member": "e⁻ + Fe(NO)2 → Fe(NO)⁻ + NO (L = NO, nitrosyl)", "note": "In ωB97M-V, Fe(NO)2 is a mixture of spins (⟨S²⟩ is 3.01, against 0.00 for a pure singlet), and no energy is corrected for that. In ωB97M-V, Fe(NO)⁻ is a mixture of spins (⟨S²⟩ is 3.65, against 2.00 for a pure triplet), and no energy is corrected for that.", "ωB97M-V": 0.94, "PBE0-D3(BJ)": 1.22, "r²SCAN-D4": 1.53, "B2GP-PLYP-D3(BJ)": 0.83, "CCSD(T)": 0.79}, {"member": "e⁻ + Fe(PF3)2 → Fe(PF3)⁻ + PF3 (L = PF3, trifluorophosphine)", "note": "In the reference determinant of B2GP-PLYP-D3(BJ), Fe(PF3)2 is a mixture of spins (⟨S²⟩ is 2.62, against 2.00 for a pure triplet), which makes B2GP-PLYP-D3(BJ) less sure. In the reference determinant of B2GP-PLYP-D3(BJ), Fe(PF3)⁻ is a mixture of spins (⟨S²⟩ is 4.43, against 3.75 for a pure quartet), which makes B2GP-PLYP-D3(BJ) less sure.", "ωB97M-V": -0.02, "PBE0-D3(BJ)": 0.12, "r²SCAN-D4": 0.45, "B2GP-PLYP-D3(BJ)": 0.14}], "agreement": {"margin": 0.05, "all methods": {"on_each_member's_sign": {"agree": 2, "disagree": 0, "too_close_to_tell": 1}, "on_each_pair's_order": {"agree": 2, "disagree": 1}}, "PBE0-D3(BJ) against ωB97M-V": {"on_each_member's_sign": {"agree": 2, "disagree": 0, "too_close_to_tell": 1}, "on_each_pair's_order": {"agree": 3, "disagree": 0}, "mean_difference": 0.18, "mean_absolute_difference_as_percent_of_the_mean_size": 37.5, "mean_absolute_difference_in_changes_between_members_as_percent_of_their_mean_size": 16.7}, "r²SCAN-D4 against ωB97M-V": {"on_each_member's_sign": {"agree": 2, "disagree": 0, "too_close_to_tell": 1}, "on_each_pair's_order": {"agree": 3, "disagree": 0}, "mean_difference": 0.407, "mean_absolute_difference_as_percent_of_the_mean_size": 84.7, "mean_absolute_difference_in_changes_between_members_as_percent_of_their_mean_size": 44.8}, "B2GP-PLYP-D3(BJ) against ωB97M-V": {"on_each_member's_sign": {"agree": 2, "disagree": 0, "too_close_to_tell": 1}, "on_each_pair's_order": {"agree": 2, "disagree": 1}, "mean_difference": 0.25, "mean_absolute_difference_as_percent_of_the_mean_size": 67.4, "mean_absolute_difference_in_changes_between_members_as_percent_of_their_mean_size": 84.4}, "CCSD(T) against ωB97M-V": {"on_each_member's_sign": {"agree": 2, "disagree": 0}, "on_each_pair's_order": {"agree": 1, "disagree": 0}, "mean_difference": -0.09, "mean_absolute_difference_as_percent_of_the_mean_size": 12.7, "mean_absolute_difference_in_changes_between_members_as_percent_of_their_mean_size": 26.1}}}, {"quantity": "the threshold at 0 K of dissociative attachment, with the electron on what is lost, in eV", "methods_and_checks": ["A threshold is the least energy that an electron has to bring for the parts at rest, with no barrier or resonance calculated, and a negative one means that the step gives out energy. Single points in PySCF, in a triple-zeta basis with diffuse functions (quadruple zeta for CCSD(T)), on ωB97X-D3(BJ) structures, with a shared spin–orbit shift and, unless the value is vertical, zero-point energy. A member may never have been made. Each ion has the lowest form that any start reached. Other isomers weren't searched for, and may lie lower. Thresholds of attachment aren't checked against measurements."], "members": [{"member": "e⁻ + Fe(NO)2 → Fe(NO) + NO⁻ (L = NO, nitrosyl)", "note": "The methods disagree on the spin of Fe(NO): the doublet is lower in ωB97M-V, by up to 0.10 eV. The relaxed Fe(NO) is taken as the quartet in every method. In ωB97M-V, Fe(NO)2 is a mixture of spins (⟨S²⟩ is 3.01, against 0.00 for a pure singlet), and no energy is corrected for that. Its own record has more doubts.", "ωB97M-V": 2.27, "PBE0-D3(BJ)": 2.25, "r²SCAN-D4": 2.52, "B2GP-PLYP-D3(BJ)": 2.09, "CCSD(T)": 2.23}, {"member": "e⁻ + Fe(PF3)2 → Fe(PF3) + PF3⁻ (L = PF3, trifluorophosphine)", "note": "The methods disagree on the form of Fe(PF3): another is lower in ωB97M-V, by up to 0.23 eV. The methods disagree on the spin of Fe(PF3): the triplet is lower in ωB97M-V, by up to 0.07 eV. The relaxed Fe(PF3) is taken as the quintet in every method. Its own record has more doubts.", "PBE0-D3(BJ)": 1.24, "r²SCAN-D4": 1.64, "B2GP-PLYP-D3(BJ)": 1.34}]}]}